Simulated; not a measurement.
{"formula": "NiRh2Ir9", "space_group": "P4/mmm", "property": "relaxed structure and formation energy", "method": {"name": "r²SCAN", "program": "our DFT code", "known_error": "On magnetic metals in our tests, it missed measured formation enthalpies by 0.08 eV per atom and volumes by 2% on average. Its competing phases and elements may have used any of our builds. Put on one zero, their energies agreed within 0.13 meV per atom in nine of ten, but about one magnetic run in fifty ended in another state."}, "notes": ["A learned potential took the relaxation's first steps, and DFT finished it. No distortion of lower symmetry was looked for, except any that an order of spins or orbitals brings, so the crystal may be unstable against one.", "The values with spin–orbit coupling rest on a further run, with no atom moved and the spins started along c. All the others leave it out. In our tests on six compounds, our DFT code and VASP differed by 0.01 eV per atom on average in the coupling's effect on the formation energy.", "The hull is built from a list of measured and predicted phases of these elements, in the same method. Most of those were relaxed by a learned potential and then loosely by DFT, which in a few left the potential's cell as it was.", "In our tests the cohesive energies of 22 transition metals missed by 0.4 eV per atom on average, and a compound carries its elements' errors in proportion.", "The states at the Fermi level are averaged over about 0.1 eV.", "A label such as Ir1 counts that element's sites, in the structure's order.", "The formation energy is relative to ferromagnetic fcc Ni, fcc Rh and fcc Ir.", "Our list of phases has no other structure of this formula, so none was compared.", "r²SCAN can give a metal moments that are too large, or that the real one lacks, and can choose the wrong order."], "caution": "Some of these results are doubtful; see the notes after them.", "values": {"formation_energy_eV_per_atom": 0.021, "energy_above_hull_meV_per_atom": 40, "cohesive_energy_eV_per_atom": 6.62, "band_gap_eV": 0.0, "states_at_fermi_level_per_eV_per_atom": 1.0, "unenhanced_sommerfeld_coefficient_mJ_per_K2_per_mol_of_atoms": 2.35, "density_g_per_cm3": 19.87, "volume_Å3_per_atom": 13.89, "magnetic_order": "ferromagnetic", "kind_of_order_is_decided_in_this_method": false, "net_moment_μB_per_formula_unit": 2.06, "formation_energy_with_spin_orbit_eV_per_atom": 0.007, "band_gap_with_spin_orbit_eV": 0.0, "states_at_fermi_level_with_spin_orbit_per_eV_per_atom": 0.98, "dimensions_of_bonding": 3, "is_polar": false, "nearest_neighbours_Å": {"Ir–Ir": 2.67, "Ni–Ir": 2.67, "Rh–Ir": 2.7}, "neighbours": {"Ni": "12 Ir (8 at 2.67 and 4 at 2.70 Å) [cuboctahedron]", "Rh": "12 Ir (8 at 2.70 and 4 at 2.72 Å) [cuboctahedron]", "Ir1": "8 Ir at 2.67 Å and 4 Ni at 2.70 Å [cuboctahedron]", "Ir2": "8 Ir at 2.70 Å and 4 Rh at 2.72 Å [cuboctahedron]", "Ir3": "4 Rh at 2.70 Å and 8 Ir (4 at 2.70 and 4 at 2.71 Å) [cuboctahedron]", "Ir4": "2 Ni at 2.67 Å, 8 Ir (2 at 2.67, 4 at 2.70 and 2 at 2.71 Å) and 2 Rh at 2.70 Å [cuboctahedron]"}, "shortest_distances_of_other_pairs_Å": {"Ni–Rh": 3.78, "Ni–Ni": 3.82, "Rh–Rh": 3.82}, "lowest_mixture_of_other_formulas": [{"formula": "RhIr8", "space_group": "I4/mmm", "share_of_atoms": 0.5, "formation_energy_eV_per_atom": -0.012, "structure_is_from": "Alexandria"}, {"formula": "RhIr2", "space_group": "Immm", "share_of_atoms": 0.333, "formation_energy_eV_per_atom": -0.027, "structure_is_from": "Alexandria"}, {"formula": "NiIr", "space_group": "I4_1/amd", "share_of_atoms": 0.167, "formation_energy_eV_per_atom": -0.021, "structure_is_from": "Alexandria"}], "energy_above_that_mixture_meV_per_atom": 40}, "structure": {"cell": {"a": 3.821, "c": 11.417}, "sites": [["Ni", "1a", 0, 0, 0], ["Rh", "2g", 0, 0, 0.331], ["Ir", "1c", 0.5, 0.5, 0], ["Ir", "2e", 0, 0.5, 0.5], ["Ir", "2h", 0.5, 0.5, 0.3326], ["Ir", "4i", 0, 0.5, 0.1639]], "relaxed_in": "r²SCAN", "before_relaxation": {"source": "a calculated one from the Alexandria database", "space_group": "P4/mmm", "cell": {"a": 3.853, "c": 11.519}, "sites": [["Ni", "1a", 0, 0, 0], ["Rh", "2g", 0, 0, 0.3303], ["Ir", "1c", 0.5, 0.5, 0], ["Ir", "2e", 0, 0.5, 0.5], ["Ir", "2h", 0.5, 0.5, 0.3329], ["Ir", "4i", 0, 0.5, 0.164]]}}, "notes_on_the_results": {"notes": ["The magnetic order is undecided, since the lowest states are too close to rank with confidence."]}, "run_times": {"relaxation_and_ground_state": ["The learned potential PET-OMat, first guess at the structure, which DFT may not use (12 atoms): 9 s on 4 vCPUs (AMD EPYC).", "Our DFT code, r²SCAN single point, 8 runs (12 atoms): from 12 s (243 k-points, light settings) to 33 s (288 k-points, spin-polarised, light settings) on 4 vCPUs (Intel Xeon), summing to 2.8 min.", "Our DFT code, r²SCAN single point, 11 runs (spin-polarised): from 12 s (24 atoms, 98 k-points, light settings) to 61 s (24 atoms, 128 k-points, light settings) on 16 vCPUs (Intel Xeon), summing to 5.7 min.", "Our DFT code, r²SCAN relaxation, 2 runs (12 atoms, spin-polarised): 16 s (256 k-points, 5 steps) and 16 s (486 k-points, 3 steps) on 16 vCPUs (Intel Xeon).", "Our DFT code, r²SCAN single point with band energies (12 atoms, 648 k-points, bands at 126 k-points, spin-polarised): 29 s on 16 vCPUs (Intel Xeon).", "Our DFT code, r²SCAN single point with density of states (12 atoms, 128 k-points, 1,024-point k-mesh for the density of states, spin-polarised): 14 s on 16 vCPUs (Intel Xeon).", "Our DFT code, r²SCAN+SOC single point with density of states (12 atoms, 128 k-points, 1,024-point k-mesh for the density of states): 2.2 min on 16 vCPUs (Intel Xeon).", "Together these used 2.6 vCPU-hours."]}}